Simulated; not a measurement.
{"formula": "Sc5Ru6Sb", "space_group": "Immm", "property": "Mössbauer parameters", "of": {"nucleus": "99Ru"}, "method": {"name": "r²SCAN", "program": "dft", "known_error": "In our tests its isomer shifts missed 11 measured ones by 0.06 mm/s on average, of a range of 1.9."}, "notes": ["The parameters are for atoms at rest. Velocities are for the γ ray of 89.4 keV. The coupling is eQVzz, for the excited level's tabulated quadrupole moment Q of +231 mb (Stone, IAEA, INDC(NDS)-0833, 2021). A site's number counts its element's sites in the structure's order.", "The isomer shift is against Ru metal, from the density at the nucleus by a straight line that is fitted to the measured shifts of 11 sites. Four of those are complex ions, which we calculated in salts of our own choice. We haven't compared this nucleus's calculated couplings with measured ones.", "Spin–orbit coupling is left out, which can move the gradients at and beside Sb. In our tests it moved some heavy elements' by next to nothing, and Bi's in Bi₂Se₃ by over half."], "structure": {"cell": {"a": 4.505, "b": 6.4, "c": 13.509}, "sites": [["Sc", "2a", 0, 0, 0], ["Sc", "4i", 0, 0, 0.3365], ["Sc", "4j", 0.5, 0, 0.1683], ["Ru", "4h", 0, 0.2484, 0.5], ["Ru", "8l", 0, 0.2509, 0.165], ["Sb", "2d", 0.5, 0, 0.5]], "relaxed_in": "r²SCAN", "starting_structure": "a guess, made by putting other elements into another crystal's structure, and relaxing or resizing it with learned potentials"}, "values": {"sites": {"Ru1": {"isomer_shift_mm_per_s": -0.37, "quadrupole_coupling_mm_per_s": 0.33, "Vzz_1e21_V_per_m2": 4.22, "asymmetry": 0.03, "Vzz_axis": "along c"}, "Ru2": {"isomer_shift_mm_per_s": -0.27, "quadrupole_coupling_mm_per_s": -0.27, "Vzz_1e21_V_per_m2": -3.53, "asymmetry": 0.04, "Vzz_axis": "along its bonds to Sb and Sc"}}, "mean_isomer_shift_mm_per_s": -0.3}, "ground_state": {"method": "r²SCAN", "program": "dft", "energy_above_hull_meV_per_atom": 0, "magnetic_order": "none"}, "notes_on_the_results": {"notes": ["By Löwdin's projections, Ru1's d orbitals hold 7.65 electrons, and dxy + dx²−y² − (dxz + dyz)/2 − dz² is −0.05, with z along the axis of Vzz; Ru2's d orbitals hold 7.62 electrons, and dxy + dx²−y² − (dxz + dyz)/2 − dz² is +0.05, with z along the axis of Vzz. These counts move charge from anions to cations, so they compare only between sites with like neighbours, and to about 0.03 electron. A positive imbalance makes Vzz more positive, but uneven p orbitals, which aren't counted, often outweigh it."]}, "run_times": {"this_property": ["r²SCAN single point with electric field gradients, 2 runs (12 atoms): 12 s (480 k-points) and 14 s (960 k-points) on 16 vCPUs (AMD EPYC).", "r²SCAN single point (12 atoms, 480 k-points): 8 s on 16 vCPUs (AMD EPYC).", "Together these used 9.1 vCPU-minutes."]}}